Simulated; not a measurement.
{"formula": "Tl3PaBr7", "space_group": "Cm", "property": "magnetic ordering temperature, exchange couplings and magnons", "method": {"name": "r²SCAN+rVV10 fit to collinear orders' energies, with a classical Monte Carlo", "program": "The DFT code and UppASD 6.0.2", "known_error": "Our tests had too few crystals with such spins to give its error."}, "notes": ["These values belong to the calculated collinear order, which may well not be the real one, and another order would have others.", "The couplings are from the energies of collinear orders, with the relaxed crystal held. 10 runs were made, in cells of up to 22 atoms. The k-meshes have 12 to 18 points.", "The Curie–Weiss temperature is much rougher than an ordering temperature, and can have the wrong sign where couplings compete.", "With the same couplings, quantum spins S would have mean-field and Curie–Weiss temperatures (S + 1)/S times as large as these classical ones.", "The remaining notes are on the crystal's structure and ground state.", "Few compounds of Pa have been made, so a missing competing phase is likelier than usual.", "A partly filled 5f shell has several states in r²SCAN, and a calculation can end in one that is up to 0.1 eV per atom above the lowest, with another gap and another ranking of the magnetic orders.", "r²SCAN puts the filled 5f levels of protactinium too high and the empty ones too low, so the real gap may be much wider than r²SCAN's, as it was by 1.5 to 2 eV in our tests of three dioxides.", "The ground state's two gaps alone don't show whether spin–orbit coupling has inverted the bands.", "With spin–orbit coupling a gap in r²SCAN+rVV10 is usually too narrow, unless the bands are inverted, so it needn't be nearer the real one than the gap without.", "r²SCAN+rVV10 can choose the wrong magnetic order, or give one to a crystal that really has none."], "caution": "Some of these results are doubtful; see the notes after them.", "values": {"curie_temperature_K": null}, "structure": {"cell": {"a": 11.242, "b": 9.681, "c": 8.924, "beta": 126.9}, "sites": [["Tl", "2a", 0, 0, 0], ["Tl", "4b", -0.0095, 0.2955, 0.3865], ["Pa", "2a", 0.4327, 0, 0.8311], ["Br", "2a", 0.1164, 0, 0.4635], ["Br", "2a", 0.2697, 0, -0.0255], ["Br", "2a", 0.6446, 0, 0.7596], ["Br", "4b", 0.1285, 0.3182, 0.1419], ["Br", "4b", 0.3717, 0.2708, 0.6592]], "relaxed_in": "r²SCAN+rVV10", "starting_structure": "a calculated one from the Alexandria database"}, "ground_state": {"method": "r²SCAN+rVV10", "program": "dft", "energy_above_hull_meV_per_atom": 51, "magnetic_order": "ferromagnetic", "kind_of_order_is_decided_in_this_method": false}, "notes_on_the_results": {"notes": ["The fit is too poor for any of the figures below to be given as a value. Such a misfit comes from couplings of more than two spins, from orbitals that are filled differently in different orders, or from longer couplings than could be fitted.", "They are fitted to E = −Σ J e·e over pairs of unit vectors, so a positive J favours parallel spins. There are 4 couplings, out to 9.2 Å, which take in those of longer bonds. Of the couplings, 3 are too small to tell from none, and taken as none. The fit misses the energies by 0.02 meV per spin, where those energies span 0.11 meV per spin. The spins are Pa 1.0 μB, by the orders' net moments. Spin–orbit coupling is left out, and the functional describes the f moments of Pa badly, so what follows may be far from the truth.", "The chief couplings in meV, each with the first atom's number of such neighbours: Pa–Pa +0.04 (2 at 9.25 Å).", "All of one atom's couplings add up to: Pa +0.08 meV.", "In the model this order is stable against every small turn, so no spiral, canting or other order lies lower.", "In a classical Monte Carlo (UppASD) it orders at 0.01 K, against 0.29 K in mean field. Its couplings of over a twentieth of the strongest join the spins only into chains. The Monte Carlo's figure then rests on what little holds the order together, and on the shape of the sample that was simulated, so it isn't given as a value. Whether and where the real crystal orders would also depend on quantum fluctuations and on the anisotropy, which is left out. The Curie–Weiss temperature is +0.29 K for these classical spins.", "Magnons, by UppASD's linear spin-wave theory without anisotropy: their band is 0.30 meV wide, and the long waves depend too much on distant couplings to be settled.", "The remaining notes are on the crystal's structure and ground state.", "The ground state's moments on protactinium are the spins alone, without the orbital moments that spin–orbit coupling brings. The real moments on protactinium, and their order, may be quite different, or they may vanish.", "The magnetic order is undecided, since the lowest states are too close to rank with confidence. The spins lie 7.4 Å or more apart and hardly couple, so they would be paramagnetic at all but the lowest temperatures."]}, "run_times": {"this_property": ["r²SCAN+rVV10 single point, 10 runs (22 atoms, spin-polarised): from 7 s (16 k-points) to 27 s (18 k-points) on 16 vCPUs, summing to 3.0 min.", "UppASD, classical Heisenberg Monte Carlo temperature scan with the model's ground state and spin waves (1 spin and 1 coupling per cell, supercells of some thousands of spins): 29 s on 16 vCPUs (AMD EPYC).", "Together these used 55 vCPU-minutes."]}}